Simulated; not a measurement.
{"formula": "RbPb2UBr8", "space_group": "P2/m", "property": "orbital make-up of the electronic states", "method": {"name": "r²SCAN+U (U = 1 eV on uranium), with Löwdin's projections of the states", "program": "dft", "known_error": "We haven't tested it with a U on an f shell, and without a U another choice of orbitals often changes a share by 10 to 60% of itself, and typically moves a centre by 0.1 eV, or by 0.3 for an early metal's d and 0.7 for a metal's p."}, "notes": ["The DFT code projects the states on free atoms' orbitals, made orthogonal by Löwdin's method, and our own script averages over energy, so counts and shares are approximate.", "A shell's centre is the mean energy of the middle 80% of its filled states, over all its element's atoms, and its marks are the means around their 10% and 90% points. Its count includes its share of the bonds, so a formally empty shell has one too.", "Energies are from the valence-band top, and states are counted down to −12 eV, or −17 for Rb 4p, Pb 6s, Pb 6p, U 6d and Br 4p. A shell may have gaps between its marks, so its centre is a mean and needn't be a level. Weight in a distant band can pull a mark far out, and the centre too.", "The U lowers the filled states of the shell that it acts on and raises the empty ones, so these figures depend on its size.", "In reality the 5f states of U are much changed by spin–orbit coupling and by correlation, which are left out, so their figures are only a rough guide.", "The shares of the highest filled and the lowest empty state are means over any states that are degenerate with them. Those within 0.3 eV can differ, since a flatter band nearby can outweigh that state.", "The rest of the states lies in shells that aren't named, such as most elements' outer s, or in no orbital, as between the atoms. Most metals' empty p shells aren't projected on, so their neighbours' counts and shares take in part of that weight.", "The d shell of U is wide enough to take in part of the neighbours' states, so its weight in the filled states can be too high.", "These states are calculated without spin–orbit coupling, which would split Br 4p, Pb 6p and Rb 4p.", "The remaining notes are on the crystal's structure and ground state.", "The ground state's moments on uranium are the spins alone, without the orbital moments that spin–orbit coupling brings. The real moments on uranium, and their order, may be quite different, or they may vanish.", "Without spin–orbit coupling, the gap in r²SCAN+U of a compound of Pb, Bi or Po can be far wider than the real one, as it is in PbTe and Bi₂Te₃.", "With spin–orbit coupling a gap in r²SCAN+U is usually too narrow, so it needn't be nearer the real one than the gap without.", "r²SCAN+U can choose the wrong magnetic order, or give one to a crystal that really has none."], "caution": "The crystal's structure or ground state is in some doubt; see the notes after the results.", "values": {"filled_shells": {"Rb 4p": {"electrons_per_atom": 6.0, "centre_eV": -11.0, "lower_mark_eV": -11.0, "upper_mark_eV": -11.0}, "Pb 6s": {"electrons_per_atom": 2.0, "centre_eV": -8.24, "lower_mark_eV": -9.2, "upper_mark_eV": -2.8}, "Pb 6p": {"electrons_per_atom": 1.3, "centre_eV": null, "lower_mark_eV": null, "upper_mark_eV": -3.3}, "U 6d": {"electrons_per_atom": 1.7, "centre_eV": null, "lower_mark_eV": null, "upper_mark_eV": -2.9}, "U 5f": {"electrons_per_atom": 3.2, "centre_eV": -0.26, "lower_mark_eV": -2.0, "upper_mark_eV": -0.1}, "Br 4p": {"electrons_per_atom": 5.4, "centre_eV": -3.2, "lower_mark_eV": -4.3, "upper_mark_eV": -2.4}}, "shares_within_0.3_eV_of_the_valence_band_top_percent": {"U 5f": 93, "Br 4p": 5, "Pb 6p": 1, "the rest": 1}, "shares_within_0.3_eV_of_the_conduction_band_bottom_percent": {"Pb 6p": 76, "Br 4p": 7, "U 6d": 5, "U 5f": 2, "the rest": 10}, "shares_of_the_highest_filled_state_percent": {"U 5f": 87, "Br 4p": 11, "Pb 6s": 1, "the rest": 1}, "shares_of_the_lowest_empty_state_percent": {"Pb 6p": 78, "Br 4p": 5, "U 6d": 4, "the rest": 13}, "other_spins_edge_below_the_valence_band_top_eV": 1.9, "other_spins_edge_above_the_conduction_band_bottom_eV": 0.03, "top_and_bottom_have_opposite_spins": false}, "structure": {"cell": {"a": 6.905, "b": 9.329, "c": 7.321, "beta": 90.54}, "sites": [["Rb", "1a", 0, 0, 0], ["Pb", "2l", 0.5, 0.2468, 0.5], ["U", "1b", 0, 0.5, 0], ["Br", "2m", 0.2643, 0, 0.6214], ["Br", "2n", 0.2405, 0.5, 0.6663], ["Br", "4o", 0.2531, 0.2806, 0.156]], "relaxed_in": "r²SCAN+U (U = 1 eV on uranium)", "starting_structure": "a calculated one from the Alexandria database"}, "ground_state": {"method": "r²SCAN+U", "program": "dft", "energy_above_hull_meV_per_atom": 58, "magnetic_order": "ferromagnetic", "kind_of_order_is_decided_in_this_method": false}, "notes_on_the_results": {"notes": ["Part of Pb 6p lies far down, among the s bands, which pull its lower mark down to −15.0 eV, and can pull its centre too, which comes out at −5.15 eV, so neither is given as a value.", "Part of U 6d lies far down, among the s bands, which pull its lower mark down to −15.5 eV, and can pull its centre too, which comes out at −5.29 eV, so neither is given as a value.", "The highest energy at which Rb 4p holds most of the states is −10.96 eV, and the next band begins 1.95 eV above that.", "The remaining notes are on the crystal's structure and ground state.", "The magnetic order is undecided, since the lowest states are too close to rank with confidence.", "The gap depends on the order: in r²SCAN+U and on the same k-points, another state, with opposed spins and no net moment, has a gap that is 0.09 eV wider.", "The electrons with a U may settle in several states, and this is the lowest that a search found in this cell."]}, "run_times": {"this_property": ["r²SCAN+U single point with density of states (12 atoms, 48 k-points, 384-point k-mesh for the density of states, spin-polarised): 1.9 min on 16 vCPUs (Intel Xeon)."]}}